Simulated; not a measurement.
{"property": "capture of carriers at a defect's level", "host": "monoclinic HfO₂", "formula": "HfO2", "space_group": "P2_1/c", "defect": "C on a site of O next to Sr on a site of Hf", "symbol": "C_O–Sr_Hf", "level": "(+1/0)", "lies_on": "site 2 of O's 2 kinds (3 Hf at a mean 2.08 Å in the crystal)", "method": "Every value is calculated by DFT, and not measured, in our plane-wave PAW DFT code. Each is under its method's name: the screened hybrid HSE06; DD-r²SCAN, which is r²SCAN with a share of 1/ε∞ = 0.22 of unscreened exact exchange; the middle-range hybrid HISS; or plain r²SCAN, whose gap is too narrow. The cell has 144 sites, on r²SCAN's lattice, with one mean-value k-point and smooth cutoffs centred on 510 eV (HSE06 and HISS) and 540 eV (DD-r²SCAN and r²SCAN). Each charge's start came from a search of many sites, shapes and spins in r²SCAN and HSE06, on an earlier build. HSE06 relaxed those starts. To find two states that a downhill path joins, one charge's structure is then given the other charge and relaxed. Each method relaxed both states at those spins, and followed each along the line through the minima, with closed shells kept unpolarised. Lower electronic states were searched for at both minima's structures, and not at the other points. The points take a looser SCF tolerance than the default, which moved a test's energy by under 0.2 meV. Where the carrier leaves its orbital on the defect, the difference of the two curves is extended as a straight line. Levels have Kumagai and Oba's correction (Phys. Rev. B 89, 195205), and count from that method's own band edges. The ions beyond the cell are added, as a second vibration that a point charge displaces, to the relaxation energies, Huang–Rhys factors, light, barriers and cross-sections. Cross-sections follow Alkauskas, Yan and Van de Walle (Phys. Rev. B 90, 075202), on each method's anharmonic curves. All take HSE06's electron–phonon coupling with the bands within 26 meV of the edge, uncorrected for the cell's charge, and a point charge's Sommerfeld factor at HSE06's harmonic mean mass. That analysis is by our own code. There is no spin–orbit coupling, dispersion term, vibrational entropy or narrowing of the gap by vibrations.", "lab_check": {"result": "This kind missed most of the marks that were set before it was compared with measurements. Only its levels passed. The figures are HSE06's, mostly for Si, Ge and GaN, and no gate oxide or silicon nitride was checked.", "levels": "Passed in HSE06 and DD-r²SCAN, and missed in the other two. 55 of 57 were found, and missed by 0.13 eV on average (10% of the gap), and by up to 0.67. DD-r²SCAN's missed by 0.13, HISS's by 0.18 and r²SCAN's by 0.28. Differences within a host missed by 0.14 eV, which is 90% of their mean size, though those over 0.2 eV had the right sign in 93% of pairs. The only three in oxides (Ga₂O₃ and ZnO) were all about 0.4 eV too shallow (34 to 71% of their depth). HSE06's gaps of GaN and AlN are 8% too narrow, and the other hybrids' 5 to 16% too wide. Oxides' gaps may be further off.", "relaxation_energies": "Missed. 20 were too large by 0.17 eV on average (53% of the measured mean), as an offset and not a factor, and the other hybrids' were larger still. In GaN about 0.07 eV of that comes from how the measured ones are defined. Changes within a host were good to 28%, and those over 0.1 eV had the right sign in 96% of pairs. Ten phonon energies were 37% too low, largely as they leave out the ions beyond the cell.", "light": "Missed. All 16 energies were too low, by 0.45 eV on average (17%; DD-r²SCAN's missed by 12% and HISS's by 11%) and by up to 1.3 in ZnO, though changes over 0.2 eV within a host all had the right sign. Ten widths in GaN were within 11% on average, but their order was unreliable.", "cross_sections": "Missed badly. 30 of 44 got a value. The 16 that release under three times their relaxation energy were off by a median factor of 10, and by up to 10⁵. The other 14 were off by a median factor of about 6,000, and by up to 10¹⁰ or more, nearly all too low, as were all 7 at attractive centres.", "barriers": "Missed. The cross-sections' own had a value for only 11, which missed by 0.02 eV on average, or as much as their size. Of the 16 classical barriers on the curves, 8 were under 0.1 eV, and the rest were 0.12 to 2.3 eV. So a high barrier or a small cross-section here doesn't show that the real capture is slow."}, "known_error": "A random sample, of 69 levels of 25 defects, was repeated in HSE06 in a cell about twice as large, at one k-point. In gaps over 2 eV the levels moved by 0.3% of the gap on average, the relaxation energies by 1.5% of their mean and the barriers by 5% of theirs. In narrower gaps those were 1.3%, 7% and 27%, the last mostly in a few cases. Cross-sections typically moved under twofold, but at worst by over 10⁵ (in Ge). By the later, fuller set of those repeats, about one in nine distances between the minima, and one in seven Huang–Rhys factors, moved by 10% or more. Searching 26 crossings in all coordinates changed their barriers by about 20% of their mean, and lowered 5 by over 0.1 eV. In a small cell, VASP's HSE06 repeated 172 sums of the two relaxation energies to 0.3% of their mean in the wider gaps, and to 0.5% in the narrower. In one more it ended in another electronic state, and was 55% higher. A barrier that rests on an extended curve is rough. Searching 61 defects again, with three times the random moves, found a lower state at 7 of their 183 stable charges (4%).", "definitions": "Q is the mass-weighted distance along the straight line from the higher charge's minimum (x = 0) to the lower's (x = 1). A charge's relaxation energy is its energy at the other's structure above its own minimum. Its phonon energy is from the cell's curvature along Q about that minimum, and its Huang–Rhys factor counts the phonons in its relaxation. A barrier on the curves is the least classical energy at which the two states meet, with the carrier at its band's edge. Tunnelling or a crossing off the line can make a real activation energy far lower, and a repulsive centre's field adds to it. Marcus's is (released − λ)²/4λ, for the mean relaxation energy λ, where the two are within twofold. A capture is inverted if it releases more than the final charge's relaxation energy. Light's energies are vertical ones, between the level and that band's edge. They're given where they lie in the gap and both charges keep the carrier on the defect, and don't show that it glows. A width is at half height, for a Gaussian. It takes one vibration along the line for all those in the cell, and so is narrower than they would give wherever soft and stiff ones both take part. A cross-section is for direct capture by many phonons alone, into one final structure, and is the coefficient over √(3kT/m), with the density-of-states mass. It leaves out capture through excited or hydrogen-like states, other vibrations, Auger capture and light, so a real one can be far larger. The carrier is taken to be in its band, though many oxides trap holes by themselves. A host's atom between the sites, with an empty site beside it, has sometimes just swung aside by about 1 Å, with its bonds whole. A small v is a vacancy.", "notes_with_values_in_HSE06_unless_they_name_another_method": ["In this host HSE06 traps a hole with no defect, about 0.11 eV from its band's edge. So a defect binds one only by as much as its level is deeper than that.", "Some of these results are doubtful; see the notes after them."], "band_gap_eV": {"HSE06": 5.72, "DD-r²SCAN": 6.58, "HISS": 6.58, "r²SCAN": 4.59}, "level_above_valence_band_eV": {"HSE06": 2.34, "DD-r²SCAN": 2.83, "HISS": 2.95, "r²SCAN": 1.58}, "distance_between_the_minima_u½Å": {"HSE06": 2.93, "DD-r²SCAN": 2.87, "HISS": 2.87, "r²SCAN": 2.85}, "longest_move_of_an_atom_Å": {"HSE06": 0.13, "DD-r²SCAN": 0.14, "HISS": 0.13, "r²SCAN": 0.13}, "part_of_each_relaxation_energy_from_ions_beyond_the_cell_eV": 0.28, "states": [{"charge": 1, "net_spin_μB": 1, "structure_in_HSE06": "One C lies between the sites, with 2 O at 1.37 to 1.43 Å, 3 Hf at 2.21 to 2.58 Å and 1 Sr at 2.76 Å. One Sr lies on a 7-fold site of Hf, with 6 O at 2.27 to 2.52 Å and 1 C at 2.76 Å. A 3-fold site of O is empty, 1.24 Å from the C and 1.84 Å from the Sr. Those two atoms are 2.76 Å apart.", "relaxation_energy_eV": {"HSE06": 1.2, "DD-r²SCAN": 1.24, "HISS": 1.29, "r²SCAN": 1.11}, "phonon_energy_meV": {"HSE06": 30, "DD-r²SCAN": 31, "HISS": 32, "r²SCAN": 30}, "Huang_Rhys_factor": {"HSE06": 34.0, "DD-r²SCAN": 34.0, "HISS": 35.0, "r²SCAN": 31.0}}, {"charge": 0, "net_spin_μB": 0, "structure_in_HSE06": "One Sr lies on a 7-fold site of Hf, with 6 O at 2.27 to 2.55 Å and 1 C at 2.74 Å. A 3-fold site of O is empty, 1.25 Å from the C and 1.81 Å from the Sr. Those two atoms are 2.74 Å apart.", "relaxation_energy_eV": {"HSE06": 1.16, "DD-r²SCAN": 1.19, "HISS": 1.23, "r²SCAN": 1.09}, "phonon_energy_meV": {"HSE06": 30, "DD-r²SCAN": 31, "HISS": 32, "r²SCAN": 29}, "Huang_Rhys_factor": {"HSE06": 33.0, "DD-r²SCAN": 33.0, "HISS": 33.0, "r²SCAN": 31.0}}], "electron_capture": {"reaction": "C_O–Sr_Hf(+1) + e⁻ → C_O–Sr_Hf(0)", "centre": "attractive", "energy_released_eV": {"HSE06": 3.38, "DD-r²SCAN": 3.75, "HISS": 3.63, "r²SCAN": 3.01}, "Marcus's_barrier_eV": {"HSE06": 1.02, "DD-r²SCAN": 1.32, "HISS": 1.12, "r²SCAN": 0.82}, "emitted_light_eV": {"HSE06": 2.22, "DD-r²SCAN": 2.55, "HISS": 2.4, "r²SCAN": 1.91}, "its_width_at_0_K_eV": {"HSE06": 0.51, "DD-r²SCAN": 0.52, "HISS": 0.53, "r²SCAN": 0.5}, "absorbed_light_that_frees_the_carrier_eV": {"HSE06": 4.57, "DD-r²SCAN": 4.98, "HISS": 4.91, "r²SCAN": 4.11}, "doubts_on_the_cross_section": "An attractive centre often captures much faster through its hydrogen-like states.", "direct_multiphonon_cross_section_at_300_K_cm²": {"HSE06": 1.8e-24, "DD-r²SCAN": "under 1e-24", "HISS": "under 1e-24", "r²SCAN": 3.1e-22}, "in_HSE06": {"coupling_eV_per_u½Å": 0.025, "coupling_taken_at": "C_O–Sr_Hf(0)", "Sommerfeld_factor_at_300_K": 10.0, "coefficient_at_300_K_cm³_per_s": 1.7e-17, "cross_section_cm²": {"150 K": "under 1e-24", "450 K": 5.3e-23}}}, "hole_capture": {"reaction": "C_O–Sr_Hf(0) + h⁺ → C_O–Sr_Hf(+1)", "centre": "neutral", "energy_released_eV": {"HSE06": 2.34, "DD-r²SCAN": 2.83, "HISS": 2.95, "r²SCAN": 1.58}, "barrier_rests_on_an_extended_curve_in": "HSE06 and r²SCAN", "barrier_on_the_curves_eV": {"r²SCAN": 0.05}, "Marcus's_barrier_eV": {"HSE06": 0.29, "DD-r²SCAN": 0.54, "HISS": 0.57, "r²SCAN": 0.05}, "emitted_light_eV": {"HSE06": 1.14, "DD-r²SCAN": 1.6, "HISS": 1.66, "r²SCAN": 0.47}, "its_width_at_0_K_eV": {"HSE06": 0.53, "DD-r²SCAN": 0.54, "HISS": 0.55}, "absorbed_light_that_frees_the_carrier_eV": {"HSE06": 3.5, "DD-r²SCAN": 4.03, "HISS": 4.18, "r²SCAN": 2.67}, "direct_multiphonon_cross_section_at_300_K_cm²": {"HSE06": 5.7e-19, "DD-r²SCAN": 2e-21, "HISS": 1.4e-21, "r²SCAN": 1.6e-16}, "its_range_among_the_hybrids_in_decades": 2.6, "in_HSE06": {"coupling_eV_per_u½Å": 0.0044, "coupling_taken_at": "C_O–Sr_Hf(+1)", "Sommerfeld_factor_at_300_K": 1.0, "coefficient_at_300_K_cm³_per_s": 3.8e-12, "cross_section_cm²": {"150 K": 1.5e-19, "450 K": 2e-18}, "its_activation_energy_near_300_K_eV": 0.07}}, "agreement_between_methods": {"the_level_lies": {"in the gap's lower half": "HSE06, DD-r²SCAN, HISS and r²SCAN"}, "the_lower_barrier_on_the_curves_is": {"the hole's": "HSE06, DD-r²SCAN, HISS and r²SCAN"}, "the_electron's_capture_is": {"inverted": "HSE06, DD-r²SCAN, HISS and r²SCAN"}, "the_hole's_capture_is": {"inverted": "HSE06, DD-r²SCAN, HISS and r²SCAN"}, "range_of_λ_among_the_hybrids_as_percent_of_its_mean": 6}, "atoms_in_HSE06": {"orbital_that_takes_the_carrier": "By Löwdin's projections at x = 0.5 and one k-point, which can make like atoms differ, it has 43% on C1 (mostly p), 14% on Hf1 (mostly d), 10% on O1 (mostly p) and 8% on O2 (mostly p), and 2% on the half of the atoms that is furthest from the defect.", "bonds_and_near_distances_that_change_most_Å_from_+1_to_0": ["Hf4–O2 2.436 → 2.299", "Hf3–C1 2.582 → 2.448", "O1–Hf5 2.942 → 2.817", "O2–C1 1.426 → 1.548", "Hf3–O2 2.410 → 2.313", "Hf2–C1 2.387 → 2.291"], "columns": "atom | place at x = 0, in Å from the defect's middle | move to x = 1, in Å | moments at x = 0 and 1, in μB | Bader charges likewise", "nearest_atoms": ["C1 | -1.26 0.03 -0.24 | -0.02 0.01 0.03 | 0.40 0.00 | 0.42 -0.15", "Sr1 | 1.42 0.44 0.27 | -0.03 -0.01 -0.01 | 0.01 0.00 | 1.60 1.59", "O2 | -2.23 -0.81 -0.87 | -0.10 -0.02 -0.07 | 0.12 0.00 | -1.29 -1.26", "Hf1 | -0.70 0.23 -2.37 | -0.06 -0.01 0.08 | 0.13 0.00 | 2.62 2.59", "Hf2 | -1.38 -2.11 0.81 | -0.02 0.09 -0.03 | 0.04 0.00 | 2.71 2.69", "O5 | 2.78 -1.09 -1.01 | 0.01 0.00 -0.01 | 0.00 0.00 | -1.39 -1.39", "O6 | 0.92 1.18 -2.00 | -0.03 0.01 0.01 | 0.01 0.00 | -1.34 -1.35", "O7 | 2.77 1.70 1.98 | -0.01 0.00 0.00 | 0.00 0.00 | -1.40 -1.40", "O8 | 3.23 1.80 -0.84 | 0.00 -0.01 0.00 | 0.00 0.00 | -1.40 -1.40", "Hf3 | -3.69 0.65 0.38 | 0.10 -0.04 -0.01 | 0.02 0.00 | 2.73 2.73", "O9 | 0.45 -2.91 0.86 | -0.01 0.02 -0.01 | 0.00 0.00 | -1.37 -1.38", "Hf4 | -3.12 -2.45 -2.44 | 0.01 0.03 0.02 | 0.01 0.00 | 2.77 2.77", "Hf5 | -3.21 2.83 -2.49 | 0.01 -0.02 0.01 | 0.01 0.00 | 2.77 2.76"]}, "curves_in_HSE06": {"columns": "x | Q in u½Å | the cell's energy in eV above its own minimum, of C_O–Sr_Hf(+1) | of C_O–Sr_Hf(0). Brackets mark a point that the curve leaves out, as one charge's electrons are changing their state there or before it, and a dash one that wasn't obtained.", "points": ["-1.65 | -4.83 | 2.607 | 5.812", "-1.22 | -3.56 | 1.405 | 4.128", "-0.80 | -2.35 | 0.603 | 2.759", "-0.39 | -1.14 | 0.142 | 1.665", "0.00 | 0.00 | 0.000 | 0.875", "0.25 | 0.73 | 0.058 | 0.497", "0.50 | 1.46 | 0.230 | 0.223", "0.75 | 2.20 | 0.517 | 0.056", "1.00 | 2.93 | 0.916 | 0.000", "1.39 | 4.09 | 1.767 | 0.145", "1.80 | 5.28 | (2.871) | 0.607", "2.21 | 6.48 | – | 1.407", "2.63 | 7.72 | – | 2.606"]}, "host_crystal": {"primitive_cell_Å": ["5.1136 0.0000 -0.0068", "0.0000 5.1816 0.0000", "-0.8647 0.0000 5.2237"], "supercell_matrix": [[-1, 2, -1], [1, 2, 1], [2, -1, -1]], "nearest_image_Å": 12.4, "means_over_directions_in_r²SCAN": {"optical_permittivity": 4.55, "static_permittivity": 17.6, "mean_longitudinal_optical_phonon_meV": 83}, "masses_of_one_band_and_valley_in_HSE06": {"electron": {"density_of_states": 1.6, "harmonic_mean": 1.3}, "hole": {"density_of_states": 3.1, "harmonic_mean": 2.7}}}, "notes_on_the_results": {"notes_with_values_in_HSE06_unless_they_name_another_method": ["This C_O–Sr_Hf(+1) lies 1.09 eV above the lowest that was found at that charge, and so is metastable. The level between the two charges' lowest states is at 3.43 eV from the valence band's edge.", "In C_O–Sr_Hf(+1), C has left its site.", "In C_O–Sr_Hf(0), C has left its site.", "C_O–Sr_Hf(0) is never the lowest charge (a negative U), by at least 0.10 eV: +1 and -1 are equal at 3.33 eV from the valence band's edge."]}, "run_times": ["HSE06 relaxation and search for lower electronic states in our DFT code, 4 runs (144 atoms): 32 to 42 s each on one H100.", "HSE06 in our DFT code: both charges' relaxations, the points of both curves, and the searches for lower electronic states (144 atoms): 221 s on one H100.", "HSE06 relaxation of the perfect supercell, and band edges in the primitive cell, in our DFT code (144 atoms): 19 s on one H200.", "HSE06 electron–phonon couplings with the band edges in our DFT code (144 atoms): 178 s on one H100.", "DD-r²SCAN in our DFT code: both charges' relaxations, the points of both curves, and the searches for lower electronic states (144 atoms): 271 s on one H100.", "DD-r²SCAN relaxation of the perfect supercell, and band edges in the primitive cell, in our DFT code (144 atoms): 17 s on one H200.", "HISS in our DFT code: both charges' relaxations, the points of both curves, and the searches for lower electronic states (144 atoms): 457 s on one H100.", "HISS relaxation of the perfect supercell, and band edges in the primitive cell, in our DFT code (144 atoms): 49 s on one H200.", "r²SCAN in our DFT code: both charges' relaxations, the points of both curves, and the searches for lower electronic states (144 atoms): 1,335 s on 32 vCPUs (AMD EPYC 9755).", "r²SCAN relaxation of the perfect supercell, and band edges in the primitive cell, in our DFT code (144 atoms): 20 s on 32 vCPUs (AMD EPYC)."]}